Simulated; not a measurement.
{"formula": "RuP2O7", "space_group": "P-1", "property": "electric field gradients and quadrupole couplings", "method": {"name": "r²SCAN", "program": "dft", "known_error": "In our tests on 74 crystals, none a known magnet or with a U, 83 quadrupole couplings lay typically 10% from the measured ones, but small ones can be far off, and in four salts with nearly degenerate d orbitals Fe's Mössbauer splittings were mostly 1.6 to 3 times too large."}, "notes": ["The gradients are for atoms at rest. Vzz is the tensor's principal value of largest size. A coupling is the size of eQVzz/h, for the isotope's tabulated quadrupole moment Q (Stone, IAEA, INDC(NDS)-0833, 2021). A site's number counts its element's sites in the structure's order.", "The gradients are those of the magnetic state, whose order, uneven filling of the orbitals or slight distortion can give a site a gradient or an asymmetry that the structure's symmetry forbids. Where it makes a site's atoms differ, the largest is given. An NQR line leaves out the hyperfine field of that order, which would split it.", "The remaining notes are on the crystal's structure and ground state.", "r²SCAN can choose the wrong magnetic order, or give one to a crystal that really has none."], "caution": "The crystal's structure or ground state is in some doubt; see the notes after the results.", "values": {"sites": {"Ru1": {"Vzz_1e21_V_per_m2": 19.3, "asymmetry": 0.14, "isotope": "101Ru", "quadrupole_coupling_size_MHz": 215, "highest_NQR_line_MHz": 64.3}, "Ru2": {"Vzz_1e21_V_per_m2": -21.1, "asymmetry": 0.69, "isotope": "101Ru", "quadrupole_coupling_size_MHz": 235, "highest_NQR_line_MHz": 65.4}, "P1": {"Vzz_1e21_V_per_m2": 4.89, "asymmetry": 0.27}, "P2": {"Vzz_1e21_V_per_m2": 5.28, "asymmetry": 0.28}, "O1": {"Vzz_1e21_V_per_m2": 10.5, "asymmetry": 0.29, "Vzz_axis": "at 22° to its shortest bond (to P)", "isotope": "17O", "quadrupole_coupling_size_MHz": 6.51, "highest_NQR_line_MHz": 1.92}, "O2": {"Vzz_1e21_V_per_m2": 11.6, "asymmetry": 0.06, "Vzz_axis": "at 15° to its shortest bond (to P)", "isotope": "17O", "quadrupole_coupling_size_MHz": 7.2, "highest_NQR_line_MHz": 2.16}, "O3": {"Vzz_1e21_V_per_m2": 13.5, "asymmetry": 0.43, "Vzz_axis": "at 25° to its shortest bond (to P)", "isotope": "17O", "quadrupole_coupling_size_MHz": 8.33, "highest_NQR_line_MHz": 2.41}, "O4": {"Vzz_1e21_V_per_m2": 11.2, "asymmetry": 0.29, "Vzz_axis": "at 16° to its shortest bond (to P)", "isotope": "17O", "quadrupole_coupling_size_MHz": 6.92, "highest_NQR_line_MHz": 2.04}, "O5": {"Vzz_1e21_V_per_m2": 11.0, "asymmetry": 0.23, "Vzz_axis": "at 18° to its shortest bond (to P)", "isotope": "17O", "quadrupole_coupling_size_MHz": 6.79, "highest_NQR_line_MHz": 2.02}, "O6": {"Vzz_1e21_V_per_m2": 11.0, "asymmetry": 0.2, "Vzz_axis": "at 18° to its shortest bond (to P)", "isotope": "17O", "quadrupole_coupling_size_MHz": 6.81, "highest_NQR_line_MHz": 2.03}, "O7": {"Vzz_1e21_V_per_m2": 10.3, "asymmetry": 0.3, "Vzz_axis": "at 23° to its shortest bond (to P)", "isotope": "17O", "quadrupole_coupling_size_MHz": 6.4, "highest_NQR_line_MHz": 1.89}}}, "structure": {"cell": {"a": 4.809, "b": 6.881, "c": 7.978, "alpha": 91.79, "beta": 92.15, "gamma": 107.31}, "sites": [["Ru", "1a", 0, 0, 0], ["Ru", "1h", 0.5, 0.5, 0.5], ["P", "2i", 0.0387, 0.6478, 0.2692], ["P", "2i", 0.3829, 0.7457, 0.8135], ["O", "2i", 0.116, 0.3308, 0.571], ["O", "2i", 0.13, 0.8409, 0.1734], ["O", "2i", 0.1789, 0.5234, 0.8527], ["O", "2i", 0.1992, 0.8919, 0.8295], ["O", "2i", 0.3088, 0.5796, 0.3034], ["O", "2i", 0.3703, 0.2212, 0.0546], ["O", "2i", 0.4698, 0.7427, 0.6318]], "relaxed_in": "r²SCAN", "starting_structure": "a calculated one from the Open Quantum Materials Database"}, "ground_state": {"method": "r²SCAN", "program": "dft", "energy_above_hull_meV_per_atom": 0, "magnetic_order": "antiferromagnetic"}, "notes_on_the_results": {"notes": ["By Löwdin's projections, O2's p orbital along the axis of Vzz holds 1.50 electrons, and the two across it 1.77 each on average; O3's p orbital along the axis of Vzz holds 1.48 electrons, and the two across it 1.80 each on average; O4's p orbital along the axis of Vzz holds 1.50 electrons, and the two across it 1.76 each on average. These counts move charge from anions to cations, so they compare only between sites with like neighbours, and to about 0.03 electron. In our tests such counts followed large changes of a gradient, but not always those of about 10%.", "The remaining notes are on the crystal's structure and ground state.", "Without a U, the gap in r²SCAN of a compound with moments on an open d shell can be several times too narrow.", "The ground state leaves out spin–orbit coupling, which is strong on Ru, and can change or remove the moments, and with them the order and any gap."]}, "run_times": {"this_property": ["r²SCAN single point with electric field gradients (40 atoms, 80 k-points, spin-polarised): 60 s on 16 vCPUs (AMD EPYC).", "r²SCAN single point (40 atoms, 80 k-points, spin-polarised): 67 s on 16 vCPUs (AMD EPYC).", "Together these used 34 vCPU-minutes."]}}